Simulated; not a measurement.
{"series": "the reactions of one O vacancy (at O194, a vacancy of O) in a stack of amorphous Al₂O₃ on amorphous InGa₃Zn₂O₈, by the reagent", "what_changes": "the reagent", "about": "These values are gathered from the members' own records, and the series may have further members that aren't given here. A pair of members is compared in the methods that have both. The methods disagree on it if two put it in opposite orders, each by more than any stated margin, and it's otherwise too close to tell if one is within that margin. Signs are counted likewise. A percentage is null where the mean size is within the margin. Agreement between methods doesn't show that they're right.", "quantities": [{"quantity": "the barrier from the start, in eV", "methods_and_checks": [{"for": ["H that leaves", "a proton that strips its H"], "about": "Plane-wave PAW DFT, with waves that fade out about a cutoff of 510 eV and end at 561, the one k-point (¼, ¼, ¼) and 0.01 eV of Gaussian smearing. A learned potential proposed each route, and r²SCAN and HSE06 each relaxed its ends and its elastic band, unless a member's note says otherwise. The other hybrids are single points on HSE06's path, and the other functionals on r²SCAN's. Each member has its own lowest route, so the partner atoms can differ, as well as what the series changes. A route has a start and an end. Each is this route's own local minimum, with the reactants or the products side by side, and their lowest form can lie well under it. Against 10 measured activation energies of H₂'s reaction with dangling bonds and of the H's loss, with zero-point terms, HSE06 was 0.35 eV off on average (16% of their size). That missed our marks, but beat predicting no change between like cases. The others' mean misses were: HISS 0.36 eV (17%), r²SCAN 0.39 eV (18%). At the Si and Ge of a channel, its barriers counted from H₂ in the gas were on average 0.33 eV too low (21%), and its energies to free an H atom 0.48 eV too high (18%). Some of the measured barriers count from H₂ dissolved in the oxide, which could move that first error by 0.1 eV (6%) either way. Those are all in Si, SiGe, SiC or SiO₂, and no other material's, passivant's or step's energy was checked."}, {"for": ["H₂"], "about": "Plane-wave PAW DFT, with waves that fade out about a cutoff of 510 eV and end at 561, the one k-point (¼, ¼, ¼) and 0.01 eV of Gaussian smearing. A learned potential proposed each route, and r²SCAN and HSE06 each relaxed its ends and its elastic band, unless a member's note says otherwise. The other hybrids are single points on HSE06's path, and the other functionals on r²SCAN's. Each member has its own lowest route, so the partner atoms can differ, as well as what the series changes. A route has a start and an end. Each is this route's own local minimum, with the reactants or the products side by side, and their lowest form can lie well under it. A site alone was relaxed once from the clean stack's structure, with no search for lower forms. Against 10 measured activation energies of H₂'s reaction with dangling bonds and of the H's loss, with zero-point terms, HSE06 was 0.35 eV off on average (16% of their size). That missed our marks, but beat predicting no change between like cases. The others' mean misses were: HISS 0.36 eV (17%), r²SCAN 0.39 eV (18%). At the Si and Ge of a channel, its barriers counted from H₂ in the gas were on average 0.33 eV too low (21%), and its energies to free an H atom 0.48 eV too high (18%). Some of the measured barriers count from H₂ dissolved in the oxide, which could move that first error by 0.1 eV (6%) either way. Those are all in Si, SiGe, SiC or SiO₂, and no other material's, passivant's or step's energy was checked."}], "members": [{"member": "H that leaves", "note": "The step is H in the O vacancy → the vacancy + H on a nearby anion, in a cell of charge +1.", "HSE06": 1.84, "HISS": 2.07, "r²SCAN": 1.92}, {"member": "H₂", "note": "The step is the O vacancy + H₂ → 2 H on its cations.", "HSE06": 0.3, "HISS": 0.37, "r²SCAN": 0.2, "r²SCAN+rVV10": 0.2, "RPBE": 0.25}, {"member": "a proton that strips its H", "note": "The step is H in the O vacancy + H on a nearby anion → the vacancy + H₂, in a cell of charge +2. In r²SCAN another route's start, with the reactants placed otherwise, lies 0.25 eV under this one's, so the barrier from there is that much higher. The two paths differ in whether Al177–O207 changes, so some of the functionals' spread may come from that.", "HSE06": 0.84, "HISS": 0.89, "r²SCAN": 0.74}], "agreement": {"margin": 0.05, "all methods": {"on_each_member's_sign": {"agree": 3, "disagree": 0}, "on_each_pair's_order": {"agree": 3, "disagree": 0}}, "HISS against HSE06": {"on_each_member's_sign": {"agree": 3, "disagree": 0}, "on_each_pair's_order": {"agree": 3, "disagree": 0}, "mean_difference": 0.117, "mean_absolute_difference_as_percent_of_the_mean_size": 11.7, "mean_absolute_difference_in_changes_between_members_as_percent_of_their_mean_size": 11.7}, "r²SCAN against HSE06": {"on_each_member's_sign": {"agree": 3, "disagree": 0}, "on_each_pair's_order": {"agree": 3, "disagree": 0}, "mean_difference": -0.04, "mean_absolute_difference_as_percent_of_the_mean_size": 9.4, "mean_absolute_difference_in_changes_between_members_as_percent_of_their_mean_size": 11.7}}}, {"quantity": "the reverse barrier, in eV", "methods_and_checks": [{"for": ["H that leaves", "a proton that strips its H"], "about": "Plane-wave PAW DFT, with waves that fade out about a cutoff of 510 eV and end at 561, the one k-point (¼, ¼, ¼) and 0.01 eV of Gaussian smearing. A learned potential proposed each route, and r²SCAN and HSE06 each relaxed its ends and its elastic band, unless a member's note says otherwise. The other hybrids are single points on HSE06's path, and the other functionals on r²SCAN's. Each member has its own lowest route, so the partner atoms can differ, as well as what the series changes. A route has a start and an end. Each is this route's own local minimum, with the reactants or the products side by side, and their lowest form can lie well under it. Against 10 measured activation energies of H₂'s reaction with dangling bonds and of the H's loss, with zero-point terms, HSE06 was 0.35 eV off on average (16% of their size). That missed our marks, but beat predicting no change between like cases. The others' mean misses were: HISS 0.36 eV (17%), r²SCAN 0.39 eV (18%). At the Si and Ge of a channel, its barriers counted from H₂ in the gas were on average 0.33 eV too low (21%), and its energies to free an H atom 0.48 eV too high (18%). Some of the measured barriers count from H₂ dissolved in the oxide, which could move that first error by 0.1 eV (6%) either way. Those are all in Si, SiGe, SiC or SiO₂, and no other material's, passivant's or step's energy was checked."}, {"for": ["H₂"], "about": "Plane-wave PAW DFT, with waves that fade out about a cutoff of 510 eV and end at 561, the one k-point (¼, ¼, ¼) and 0.01 eV of Gaussian smearing. A learned potential proposed each route, and r²SCAN and HSE06 each relaxed its ends and its elastic band, unless a member's note says otherwise. The other hybrids are single points on HSE06's path, and the other functionals on r²SCAN's. Each member has its own lowest route, so the partner atoms can differ, as well as what the series changes. A route has a start and an end. Each is this route's own local minimum, with the reactants or the products side by side, and their lowest form can lie well under it. A site alone was relaxed once from the clean stack's structure, with no search for lower forms. Against 10 measured activation energies of H₂'s reaction with dangling bonds and of the H's loss, with zero-point terms, HSE06 was 0.35 eV off on average (16% of their size). That missed our marks, but beat predicting no change between like cases. The others' mean misses were: HISS 0.36 eV (17%), r²SCAN 0.39 eV (18%). At the Si and Ge of a channel, its barriers counted from H₂ in the gas were on average 0.33 eV too low (21%), and its energies to free an H atom 0.48 eV too high (18%). Some of the measured barriers count from H₂ dissolved in the oxide, which could move that first error by 0.1 eV (6%) either way. Those are all in Si, SiGe, SiC or SiO₂, and no other material's, passivant's or step's energy was checked."}], "members": [{"member": "H that leaves", "note": "The step is H in the O vacancy → the vacancy + H on a nearby anion, in a cell of charge +1.", "HSE06": 0.9, "HISS": 0.96, "r²SCAN": 0.77}, {"member": "H₂", "note": "The step is the O vacancy + H₂ → 2 H on its cations.", "HSE06": 1.65, "HISS": 1.99, "r²SCAN": 1.59, "r²SCAN+rVV10": 1.54, "RPBE": 1.24}, {"member": "a proton that strips its H", "note": "The step is H in the O vacancy + H on a nearby anion → the vacancy + H₂, in a cell of charge +2. In r²SCAN another route's start, with the reactants placed otherwise, lies 0.25 eV under this one's, so the barrier from there is that much higher. The two paths differ in whether Al177–O207 changes, so some of the functionals' spread may come from that.", "HSE06": 0.43, "HISS": 0.48, "r²SCAN": 0.41}], "agreement": {"margin": 0.05, "all methods": {"on_each_member's_sign": {"agree": 3, "disagree": 0}, "on_each_pair's_order": {"agree": 3, "disagree": 0}}, "HISS against HSE06": {"on_each_member's_sign": {"agree": 3, "disagree": 0}, "on_each_pair's_order": {"agree": 3, "disagree": 0}, "mean_difference": 0.15, "mean_absolute_difference_as_percent_of_the_mean_size": 15.1, "mean_absolute_difference_in_changes_between_members_as_percent_of_their_mean_size": 23.8}, "r²SCAN against HSE06": {"on_each_member's_sign": {"agree": 3, "disagree": 0}, "on_each_pair's_order": {"agree": 3, "disagree": 0}, "mean_difference": -0.07, "mean_absolute_difference_as_percent_of_the_mean_size": 7.0, "mean_absolute_difference_in_changes_between_members_as_percent_of_their_mean_size": 9.0}}}, {"quantity": "the reaction energy, in eV", "methods_and_checks": [{"for": ["H that leaves", "a proton that strips its H"], "about": "Plane-wave PAW DFT, with waves that fade out about a cutoff of 510 eV and end at 561, the one k-point (¼, ¼, ¼) and 0.01 eV of Gaussian smearing. A learned potential proposed each route, and r²SCAN and HSE06 each relaxed its ends and its elastic band, unless a member's note says otherwise. The other hybrids are single points on HSE06's path, and the other functionals on r²SCAN's. Each member has its own lowest route, so the partner atoms can differ, as well as what the series changes. A route has a start and an end. Each is this route's own local minimum, with the reactants or the products side by side, and their lowest form can lie well under it. Against 10 measured activation energies of H₂'s reaction with dangling bonds and of the H's loss, with zero-point terms, HSE06 was 0.35 eV off on average (16% of their size). That missed our marks, but beat predicting no change between like cases. The others' mean misses were: HISS 0.36 eV (17%), r²SCAN 0.39 eV (18%). At the Si and Ge of a channel, its barriers counted from H₂ in the gas were on average 0.33 eV too low (21%), and its energies to free an H atom 0.48 eV too high (18%). Some of the measured barriers count from H₂ dissolved in the oxide, which could move that first error by 0.1 eV (6%) either way. Those are all in Si, SiGe, SiC or SiO₂, and no other material's, passivant's or step's energy was checked."}, {"for": ["H₂"], "about": "Plane-wave PAW DFT, with waves that fade out about a cutoff of 510 eV and end at 561, the one k-point (¼, ¼, ¼) and 0.01 eV of Gaussian smearing. A learned potential proposed each route, and r²SCAN and HSE06 each relaxed its ends and its elastic band, unless a member's note says otherwise. The other hybrids are single points on HSE06's path, and the other functionals on r²SCAN's. Each member has its own lowest route, so the partner atoms can differ, as well as what the series changes. A route has a start and an end. Each is this route's own local minimum, with the reactants or the products side by side, and their lowest form can lie well under it. A site alone was relaxed once from the clean stack's structure, with no search for lower forms. Against 10 measured activation energies of H₂'s reaction with dangling bonds and of the H's loss, with zero-point terms, HSE06 was 0.35 eV off on average (16% of their size). That missed our marks, but beat predicting no change between like cases. The others' mean misses were: HISS 0.36 eV (17%), r²SCAN 0.39 eV (18%). At the Si and Ge of a channel, its barriers counted from H₂ in the gas were on average 0.33 eV too low (21%), and its energies to free an H atom 0.48 eV too high (18%). Some of the measured barriers count from H₂ dissolved in the oxide, which could move that first error by 0.1 eV (6%) either way. Those are all in Si, SiGe, SiC or SiO₂, and no other material's, passivant's or step's energy was checked."}], "members": [{"member": "H that leaves", "note": "The step is H in the O vacancy → the vacancy + H on a nearby anion, in a cell of charge +1.", "HSE06": 0.94, "HISS": 1.12, "r²SCAN": 1.15}, {"member": "H₂", "note": "The step is the O vacancy + H₂ → 2 H on its cations.", "HSE06": -1.35, "HISS": -1.62, "r²SCAN": -1.39, "r²SCAN+rVV10": -1.35, "RPBE": -0.99}, {"member": "a proton that strips its H", "note": "The step is H in the O vacancy + H on a nearby anion → the vacancy + H₂, in a cell of charge +2. In r²SCAN another route's start, with the reactants placed otherwise, lies 0.25 eV under this one's, so the barrier from there is that much higher. The two paths differ in whether Al177–O207 changes, so some of the functionals' spread may come from that.", "HSE06": 0.41, "HISS": 0.41, "r²SCAN": 0.33}], "agreement": {"margin": 0.05, "all methods": {"on_each_member's_sign": {"agree": 3, "disagree": 0}, "on_each_pair's_order": {"agree": 3, "disagree": 0}}, "HISS against HSE06": {"on_each_member's_sign": {"agree": 3, "disagree": 0}, "on_each_pair's_order": {"agree": 3, "disagree": 0}, "mean_difference": -0.03, "mean_absolute_difference_as_percent_of_the_mean_size": 16.7, "mean_absolute_difference_in_changes_between_members_as_percent_of_their_mean_size": 19.7}, "r²SCAN against HSE06": {"on_each_member's_sign": {"agree": 3, "disagree": 0}, "on_each_pair's_order": {"agree": 3, "disagree": 0}, "mean_difference": 0.03, "mean_absolute_difference_as_percent_of_the_mean_size": 12.2, "mean_absolute_difference_in_changes_between_members_as_percent_of_their_mean_size": 12.7}}}]}